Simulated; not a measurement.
{"formula": "Y4NiAl", "space_group": "F-43m", "property": "electron–phonon coupling and superconductivity", "method": {"name": "An attempt at harmonic phonons and their coupling to the electrons by linear response in r²SCAN, without spin–orbit coupling, and then at the isotropic Eliashberg equations, with an assumed μ* of 0.13, the conventional value (arXiv:cond-mat/9604124), which we take at the phonons' root mean square energy", "program": "dft"}, "notes": ["The DFT code relaxed the crystal again in r²SCAN, where its volume is the same. Linear response gave its harmonic phonons and their coupling to the electrons, on a mesh that stands for a supercell 13 Å wide. The electrons' smearing of 0.4 eV, with which the phonons were calculated, can hide a weak charge-density wave. For the sums over the Fermi surface, the phonons and their coupling were interpolated onto a much denser mesh.", "Spin fluctuations are left out, and if they are strong here they would lower the transition, or remove it."], "caution": "Some of these results are doubtful; see the notes after them.", "values": {"electron_phonon_coupling_lambda": null, "superconducting_temperature_K": null}, "structure": {"cell": {"a": 13.428}, "sites": [["Y", "16e", 0.1006, 0.1006, 0.1006], ["Y", "24f", 0.3129, 0, 0], ["Y", "24g", 0.5589, 0.25, 0.25], ["Ni", "16e", 0.8927, 0.8927, 0.8927], ["Al", "16e", 0.3272, 0.3272, 0.3272]], "relaxed_in": "r²SCAN", "starting_structure": "a guess, made by putting other elements into another crystal's structure, and relaxing or resizing it with learned potentials"}, "ground_state": {"method": "r²SCAN", "program": "dft", "energy_above_hull_meV_per_atom": 0, "magnetic_order": "none"}, "notes_on_the_results": {"notes": ["No value is given. Its Fermi surface has features that are too fine for the mesh. There were 3 runs, in which the phonons' mesh, the k-points and the Fermi surface's mesh stood for supercells of the following widths. At 13, 27 and 81 Å, the Fermi surface wasn't well resolved, and λ was 0.48. At 13, 27 and 107 Å, the Fermi surface wasn't well resolved, and λ was 0.49. At 13, 27 and 161 Å, the Fermi surface wasn't well resolved, and λ was 0.48. No larger mesh was tried, by our limits on a calculation's memory and time.", "The run's numbers follow all the same. They may be far off.", "Coupling: λ = 0.48, with 0.94 states per eV per atom at r²SCAN's Fermi level. The phonons that couple have a logarithmic mean of 12.0 meV and a root mean square of 14.2 meV, so λ⟨ω²⟩ = 96 meV². That product goes inversely as the mass of the atoms that move, so it weighs light atoms most, and compares the strength of scattering only between crystals of like masses. The highest phonon is 31.3 meV.", "Phonons under 11.8 meV give half of λ. By wavevector, the 48% of the zone that couples most strongly gives half. The three lowest of the 72 branches give 9%. By the atoms that move, Y gives 0.36, Ni gives 0.08 and Al gives 0.04.", "Transition: the isotropic Eliashberg equations give 0.71 K with an assumed repulsion of μ* = 0.13 at the phonons' root mean square energy, 1.3 K with 0.10 and 0.34 K with 0.16. McMillan's formula gives 0.81 K, and Allen and Dynes's 0.82 K.", "The anisotropic equations, which let the gap vary over the Fermi surface as it can in a clean crystal, and follow the density of states away from the Fermi level, give 0.75 K. At a quarter of that temperature, the middle 90% of the states at the Fermi level have gaps of 0.103 to 0.127 meV, a spread of 21% of their mean. With a transition under 1 K, that spread is unsure, and isn't among the values.", "The coupling makes the electrons 1 + λ = 1.48 times as heavy, and with that their heat capacity over the temperature is γ = 19.57 mJ/(mol K²) per formula unit. The bands alone give a plasma energy of E = 1.6 eV and a Fermi speed of v = 0.16 × 10⁶ m/s, in the mean over directions. Without defects, the London penetration depth is then ħc√(1 + λ)/E = 151 nm. Mitrović's fit gives a superconducting gap of Δ = 0.108 meV for the isotropic transition, and so a coherence length of ħv/(πΔ(1 + λ)) = 212 nm.", "With an eighth of the points on the mesh for the Fermi surface, λ comes out 1% higher, and the transition within 0.1 K. The density of states on the mesh for the Fermi surface is 15% below the converged one, so λ is probably about as much too low. The figure that is given for the states at the Fermi level is the converged one, and not the mesh's. These numbers are from the run at 13, 27 and 161 Å. At q = (0.5, 0.5, 0.5) in the reciprocal axes of the cell that is given, where a distortion would double the primitive cell, the phonons are merely interpolated, so an instability there could be missed."], "on_the_method": {"known_error": "In our tests on 39 superconductors it gave 0.3 to 5.5 times the measured transition temperature, and typically 1.3 times, on 20 its λ was typically 1.5 times the value inferred from experiment, and a few metals that hardly superconduct, or don't, got transitions of up to 12 K. Those runs had passed the checks that this one failed."}}, "run_times": {"this_property": ["r²SCAN single point (24 atoms, 16 k-points): 14 s on 4 vCPUs (Intel Xeon).", "r²SCAN single point (24 atoms, 6×6×6 k-mesh): 19 s on 16 vCPUs (Intel Xeon).", "r²SCAN relaxation (24 atoms, 4×4×4 k-mesh, 2 steps): 11 s on 16 vCPUs (Intel Xeon).", "r²SCAN DFPT electron–phonon coupling with its ground state, Boltzmann resistivity and Eliashberg equations, 3 runs (24 atoms, 32 k-points, 4-point q-mesh): from 6.1 h (864-point fine k- and q-mesh) to 8.0 h (2,048-point fine k- and q-mesh) on 60 vCPUs (Intel Xeon), summing to 20 h.", "Together these used 1225 vCPU-hours."]}}